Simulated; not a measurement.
{"material": "amorphous Ta₀.₉Zr₀.₁O₂.₄₅ on 4H-SiC", "family": "amorphous insulators on GaN and silicon carbide", "design": {"channel": "4H-SiC", "host": "Ta", "guest": "Zr", "share": 0.1, "nitrogen": 0}, "what": "one periodic stack of amorphous Ta₀.₉Zr₀.₁O₂.₄₅ and 4H-SiC(0001), with two interfaces", "formula": "Ta24Zr3C120H24O78Si120", "method": "Quenched from the melt with the learned potential PET-MAD, and partly relaxed in r²SCAN with the channel's inner planes held. The barriers use this stack's line-up, HSE06 edges for the channel, and dielectric-dependent PBE0 edges for the vibrating glass. The channel is two mirrored halves, whose backs are capped with hydrogen and face each other across a gap.", "check_against_measurements": {"summary": "Barriers for holes were compared with 18 photoemission values from three groups, mostly of simple oxides on GaN. A change of insulator within one group's values was 0.63 eV off, against 1.03 eV for predicting no change, but among the metal oxides alone it was hardly better than predicting no change. Barriers for electrons failed the same check (1.6 eV off, no better than no change), and oxynitrides, the interface's own dipole and the other properties are unchecked.", "properties": {"barrier for holes": {"bar": "missed, with an error in a change of 0.63 eV, where 0.5 was allowed and predicting no change gives 1.03", "least_change_taken_as_resolved": "0.65 eV"}}, "failed": {"barrier for electrons": "an error in a change of 1.63 eV, against a bar of 0.50 and 1.60 for predicting no change"}}, "caveats": ["The hybrid's gaps of these glasses can miss those of real films by about 2 eV either way. Silica's is 9.9 eV against a measured 8.9 (Afanas'ev and Stesmans, 2000), and MgO's barriers on GaN are 2.3 eV for holes and 0.1 for electrons, against a measured 1.2 and 2.8 (Supardan and colleagues, 2019)."], "caution": "Some of these results are doubtful; see the notes after them.", "quench_ps": 13.8, "barriers_ev": {"electrons": 0.505, "holes": 1.985}, "r2scan_gap_at_one_k_point_ev": 2.513, "largest_force_left_ev_angstrom": 0.074, "structure_from_learned_potential": {"lattice_angstrom": [[9.228, 5.328, 0.0], [-9.228, 5.328, 0.0], [0.0, 0.0, 45.031]], "sites_fractional": [["Si", 0.999, 0.5039, 0.6078], ["Si", 0.1679, 0.8429, 0.6088], ["Si", 0.0003, 0.0047, 0.6089], ["Si", 0.163, 0.3419, 0.6115], ["Si", 0.3371, 0.6744, 0.6093], ["Si", 0.3341, 0.1741, 0.6087], ["Si", 0.5051, 0.5029, 0.6098], ["Si", 0.6655, 0.8334, 0.6068], ["Si", 0.5021, 0.0022, 0.6084], ["Si", 0.6654, 0.3337, 0.6097], ["Si", 0.8338, 0.6718, 0.6074], ["Si", 0.8344, 0.1657, 0.608], ["C", 0.168, 0.6729, 0.5956], ["C", 0.3362, 0.0066, 0.595], ["C", 0.1658, 0.1733, 0.5959], ["C", 0.3348, 0.5035, 0.5969], ["C", 0.5012, 0.8368, 0.5935], ["C", 0.501, 0.3361, 0.5947], ["C", 0.6661, 0.6679, 0.5936], ["C", 0.8339, 0.9999, 0.5941], ["C", 0.6685, 0.1691, 0.5952], ["C", 0.8315, 0.5022, 0.5951], ["C", 0.001, 0.8388, 0.5944], ["C", 0.9987, 0.3362, 0.5946], ["Si", 0.1672, 0.6681, 0.5531], ["Si", 0.334, 0.0012, 0.5529], ["Si", 0.1664, 0.1683, 0.5533], ["Si", 0.3335, 0.5002, 0.5538], ["Si", 0.5, 0.8337, 0.5523], ["Si", 0.5001, 0.3338, 0.5529], ["Si", 0.666, 0.6664, 0.5523], ["Si", 0.8336, 0.9998, 0.5524], ["Si", 0.6669, 0.1671, 0.553], ["Si", 0.8325, 0.4999, 0.5529], ["Si", 0.0002, 0.8345, 0.5526], ["Si", 1.0, 0.3336, 0.5528], ["C", 0.1667, 0.5, 0.5388], ["C", 0.3333, 0.8333, 0.5388], ["C", 0.1667, 1.0, 0.5388], ["C", 0.3333, 0.3333, 0.5388], ["C", 0.5, 0.6667, 0.5388], ["C", 0.5, 0.1667, 0.5388], ["C", 0.6667, 0.5, 0.5388], ["C", 0.8333, 0.8333, 0.5388], ["C", 0.6667, 1.0, 0.5388], ["C", 0.8333, 0.3333, 0.5388], ["C", 0.0, 0.6667, 0.5388], ["C", 0.0, 0.1667, 0.5388], ["Si", 0.1667, 0.5, 0.4967], ["Si", 0.3333, 0.8333, 0.4967], ["Si", 0.1667, 1.0, 0.4967], ["Si", 0.3333, 0.3333, 0.4967], ["Si", 0.5, 0.6667, 0.4967], ["Si", 0.5, 0.1667, 0.4967], ["Si", 0.6667, 0.5, 0.4967], ["Si", 0.8333, 0.8333, 0.4967], ["Si", 0.6667, 1.0, 0.4967], ["Si", 0.8333, 0.3333, 0.4967], ["Si", 0.0, 0.6667, 0.4967], ["Si", 0.0, 0.1667, 0.4967], ["C", 0.1667, 0.6667, 0.4827], ["C", 0.3333, 0.0, 0.4827], ["C", 0.1667, 0.1667, 0.4827], ["C", 0.3333, 0.5, 0.4827], ["C", 0.5, 0.8333, 0.4827], ["C", 0.5, 0.3333, 0.4827], ["C", 0.6667, 0.6667, 0.4827], ["C", 0.8333, 0.0, 0.4827], ["C", 0.6667, 0.1667, 0.4827], ["C", 0.8333, 0.5, 0.4827], ["C", 0.0, 0.8333, 0.4827], ["C", 0.0, 0.3333, 0.4827], ["Si", 0.1667, 0.6667, 0.4408], ["Si", 0.3333, 0.0, 0.4408], ["Si", 0.1667, 0.1667, 0.4408], ["Si", 0.3333, 0.5, 0.4408], ["Si", 0.5, 0.8333, 0.4408], ["Si", 0.5, 0.3333, 0.4408], ["Si", 0.6667, 0.6667, 0.4408], ["Si", 0.8333, 0.0, 0.4408], ["Si", 0.6667, 0.1667, 0.4408], ["Si", 0.8333, 0.5, 0.4408], ["Si", 0.0, 0.8333, 0.4408], ["Si", 0.0, 0.3333, 0.4408], ["C", 1.0, 0.5, 0.427], ["C", 0.1667, 0.8333, 0.427], ["C", 0.0, 0.0, 0.427], ["C", 0.1667, 0.3333, 0.427], ["C", 0.3333, 0.6667, 0.427], ["C", 0.3333, 0.1667, 0.427], ["C", 0.5, 0.5, 0.427], ["C", 0.6667, 0.8333, 0.427], ["C", 0.5, 1.0, 0.427], ["C", 0.6667, 0.3333, 0.427], ["C", 0.8333, 0.6667, 0.427], ["C", 0.8333, 0.1667, 0.427], ["Si", 1.0, 0.5, 0.3849], ["Si", 0.1667, 0.8333, 0.3849], ["Si", 0.0, 0.0, 0.3849], ["Si", 0.1667, 0.3333, 0.3849], ["Si", 0.3333, 0.6667, 0.3849], ["Si", 0.3333, 0.1667, 0.3849], ["Si", 0.5, 0.5, 0.3849], ["Si", 0.6667, 0.8333, 0.3849], ["Si", 0.5, 1.0, 0.3849], ["Si", 0.6667, 0.3333, 0.3849], ["Si", 0.8333, 0.6667, 0.3849], ["Si", 0.8333, 0.1667, 0.3849], ["C", 0.1667, 0.6667, 0.3709], ["C", 0.3333, 0.0, 0.3709], ["C", 0.1667, 0.1667, 0.3709], ["C", 0.3333, 0.5, 0.3709], ["C", 0.5, 0.8333, 0.3709], ["C", 0.5, 0.3333, 0.3709], ["C", 0.6667, 0.6667, 0.3709], ["C", 0.8333, 0.0, 0.3709], ["C", 0.6667, 0.1667, 0.3709], ["C", 0.8333, 0.5, 0.3709], ["C", 0.0, 0.8333, 0.3709], ["C", 0.0, 0.3333, 0.3709], ["H", 0.1667, 0.6667, 0.3471], ["H", 0.3333, 0.0, 0.3471], ["H", 0.1667, 0.1667, 0.3471], ["H", 0.3333, 0.5, 0.3471], ["H", 0.5, 0.8333, 0.3471], ["H", 0.5, 0.3333, 0.3471], ["H", 0.6667, 0.6667, 0.3471], ["H", 0.8333, 0.0, 0.3471], ["H", 0.6667, 0.1667, 0.3471], ["H", 0.8333, 0.5, 0.3471], ["H", 0.0, 0.8333, 0.3471], ["H", 0.0, 0.3333, 0.3471], ["Si", 0.9984, 0.5026, 0.0014], ["Si", 0.1656, 0.8326, 0.0022], ["Si", 0.9958, 0.9942, 0.0008], ["Si", 0.1632, 0.3331, 0.9996], ["Si", 0.3295, 0.6645, 0.0007], ["Si", 0.3301, 0.1646, 0.001], ["Si", 0.4945, 0.5, 0.9999], ["Si", 0.663, 0.8345, 0.9998], ["Si", 0.4949, 0.9988, 0.9999], ["Si", 0.664, 0.34, 0.9985], ["Si", 0.8322, 0.6683, 1.0], ["Si", 0.8368, 0.1675, 0.9984], ["C", 0.1661, 0.6667, 0.0151], ["C", 0.3316, 0.0, 0.0151], ["C", 0.1625, 0.1656, 0.0133], ["C", 0.3294, 0.4985, 0.0141], ["C", 0.4962, 0.8328, 0.0141], ["C", 0.496, 0.3338, 0.0138], ["C", 0.6637, 0.6664, 0.0133], ["C", 0.8312, 0.9998, 0.0138], ["C", 0.6666, 0.1689, 0.0111], ["C", 0.831, 0.5014, 0.014], ["C", 0.9982, 0.831, 0.015], ["C", 0.9984, 0.3341, 0.0137], ["Si", 0.1668, 0.6667, 0.0565], ["Si", 0.3333, 0.0001, 0.0565], ["Si", 0.1659, 0.1667, 0.0557], ["Si", 0.3327, 0.4996, 0.056], ["Si", 0.4993, 0.8332, 0.0559], ["Si", 0.4995, 0.3336, 0.0557], ["Si", 0.6661, 0.6665, 0.0556], ["Si", 0.8328, 0.0001, 0.0557], ["Si", 0.667, 0.1673, 0.0548], ["Si", 0.8327, 0.5002, 0.0558], ["Si", 0.9994, 0.8327, 0.0564], ["Si", 0.9997, 0.3332, 0.0558], ["C", 0.1667, 0.5, 0.0698], ["C", 0.3333, 0.8333, 0.0698], ["C", 0.1667, 1.0, 0.0698], ["C", 0.3333, 0.3333, 0.0698], ["C", 0.5, 0.6667, 0.0698], ["C", 0.5, 0.1667, 0.0698], ["C", 0.6667, 0.5, 0.0698], ["C", 0.8333, 0.8333, 0.0698], ["C", 0.6667, 1.0, 0.0698], ["C", 0.8333, 0.3333, 0.0698], ["C", 0.0, 0.6667, 0.0698], ["C", 0.0, 0.1667, 0.0698], ["Si", 0.1667, 0.5, 0.1118], ["Si", 0.3333, 0.8333, 0.1118], ["Si", 0.1667, 1.0, 0.1118], ["Si", 0.3333, 0.3333, 0.1118], ["Si", 0.5, 0.6667, 0.1118], ["Si", 0.5, 0.1667, 0.1118], ["Si", 0.6667, 0.5, 0.1118], ["Si", 0.8333, 0.8333, 0.1118], ["Si", 0.6667, 1.0, 0.1118], ["Si", 0.8333, 0.3333, 0.1118], ["Si", 0.0, 0.6667, 0.1118], ["Si", 0.0, 0.1667, 0.1118], ["C", 0.1667, 0.6667, 0.1258], ["C", 0.3333, 0.0, 0.1258], ["C", 0.1667, 0.1667, 0.1258], ["C", 0.3333, 0.5, 0.1258], ["C", 0.5, 0.8333, 0.1258], ["C", 0.5, 0.3333, 0.1258], ["C", 0.6667, 0.6667, 0.1258], ["C", 0.8333, 0.0, 0.1258], ["C", 0.6667, 0.1667, 0.1258], ["C", 0.8333, 0.5, 0.1258], ["C", 0.0, 0.8333, 0.1258], ["C", 0.0, 0.3333, 0.1258], ["Si", 0.1667, 0.6667, 0.1678], ["Si", 0.3333, 0.0, 0.1678], ["Si", 0.1667, 0.1667, 0.1678], ["Si", 0.3333, 0.5, 0.1678], ["Si", 0.5, 0.8333, 0.1678], ["Si", 0.5, 0.3333, 0.1678], ["Si", 0.6667, 0.6667, 0.1678], ["Si", 0.8333, 0.0, 0.1678], ["Si", 0.6667, 0.1667, 0.1678], ["Si", 0.8333, 0.5, 0.1678], ["Si", 0.0, 0.8333, 0.1678], ["Si", 0.0, 0.3333, 0.1678], ["C", 1.0, 0.5, 0.1816], ["C", 0.1667, 0.8333, 0.1816], ["C", 0.0, 0.0, 0.1816], ["C", 0.1667, 0.3333, 0.1816], ["C", 0.3333, 0.6667, 0.1816], ["C", 0.3333, 0.1667, 0.1816], ["C", 0.5, 0.5, 0.1816], ["C", 0.6667, 0.8333, 0.1816], ["C", 0.5, 1.0, 0.1816], ["C", 0.6667, 0.3333, 0.1816], ["C", 0.8333, 0.6667, 0.1816], ["C", 0.8333, 0.1667, 0.1816], ["Si", 1.0, 0.5, 0.2237], ["Si", 0.1667, 0.8333, 0.2237], ["Si", 0.0, 0.0, 0.2237], ["Si", 0.1667, 0.3333, 0.2237], ["Si", 0.3333, 0.6667, 0.2237], ["Si", 0.3333, 0.1667, 0.2237], ["Si", 0.5, 0.5, 0.2237], ["Si", 0.6667, 0.8333, 0.2237], ["Si", 0.5, 1.0, 0.2237], ["Si", 0.6667, 0.3333, 0.2237], ["Si", 0.8333, 0.6667, 0.2237], ["Si", 0.8333, 0.1667, 0.2237], ["C", 0.1667, 0.6667, 0.2377], ["C", 0.3333, 0.0, 0.2377], ["C", 0.1667, 0.1667, 0.2377], ["C", 0.3333, 0.5, 0.2377], ["C", 0.5, 0.8333, 0.2377], ["C", 0.5, 0.3333, 0.2377], ["C", 0.6667, 0.6667, 0.2377], ["C", 0.8333, 0.0, 0.2377], ["C", 0.6667, 0.1667, 0.2377], ["C", 0.8333, 0.5, 0.2377], ["C", 0.0, 0.8333, 0.2377], ["C", 0.0, 0.3333, 0.2377], ["H", 0.1667, 0.6667, 0.2614], ["H", 0.3333, 0.0, 0.2614], ["H", 0.1667, 0.1667, 0.2614], ["H", 0.3333, 0.5, 0.2614], ["H", 0.5, 0.8333, 0.2614], ["H", 0.5, 0.3333, 0.2614], ["H", 0.6667, 0.6667, 0.2614], ["H", 0.8333, 0.0, 0.2614], ["H", 0.6667, 0.1667, 0.2614], ["H", 0.8333, 0.5, 0.2614], ["H", 0.0, 0.8333, 0.2614], ["H", 0.0, 0.3333, 0.2614], ["O", 0.3102, 0.83, 0.9206], ["Ta", 0.4999, 0.8455, 0.6721], ["O", 0.7598, 0.7104, 0.913], ["O", 0.1434, 0.9719, 0.9171], ["O", 0.3302, 0.1843, 0.6455], ["O", 0.4644, 0.1395, 0.9112], ["O", 0.9147, 0.0096, 0.9148], ["Ta", 0.6969, 0.6819, 0.6723], ["O", 0.5067, 0.9887, 0.6446], ["O", 0.8694, 0.2486, 0.9021], ["O", 0.5335, 0.5057, 0.6459], ["O", 0.6514, 0.2726, 0.7865], ["O", 0.9387, 0.5014, 0.6998], ["O", 0.4731, 0.9855, 0.9636], ["Ta", 0.0497, 0.4322, 0.6775], ["O", 0.1956, 0.2326, 0.787], ["O", 0.8063, 0.1391, 0.7978], ["Zr", 0.5164, 0.8477, 0.9338], ["Ta", 0.1565, 0.7283, 0.795], ["O", 0.6846, 0.9894, 0.6899], ["O", 0.1651, 0.3381, 0.9628], ["O", 0.1635, 0.5172, 0.9177], ["Ta", 0.9367, 0.8397, 0.9308], ["O", 0.0072, 0.0173, 0.6464], ["O", 0.6096, 0.2958, 0.7224], ["Ta", 0.1195, 0.1599, 0.7452], ["O", 0.7087, 0.3927, 0.9042], ["O", 0.0313, 0.9798, 0.7738], ["O", 0.3936, 0.384, 0.698], ["O", 0.4808, 0.5026, 0.9631], ["O", 0.8667, 0.1736, 0.9623], ["O", 0.2096, 0.1458, 0.8527], ["O", 0.0836, 0.1016, 0.7002], ["O", 0.1749, 0.903, 0.8128], ["O", 0.244, 0.6201, 0.7773], ["Ta", 0.6039, 0.5938, 0.7775], ["O", 0.2774, 0.1077, 0.7448], ["O", 0.1694, 0.8298, 0.9655], ["O", 0.0614, 0.3793, 0.8088], ["O", 0.9992, 0.6952, 0.9176], ["Ta", 0.3203, 0.4809, 0.9326], ["O", 0.363, 0.0963, 0.6924], ["O", 0.9208, 0.1021, 0.7491], ["O", 0.8276, 0.8561, 0.6906], ["Ta", 0.3155, 0.321, 0.8729], ["Ta", 0.8782, 0.0598, 0.6781], ["O", 0.1219, 0.8726, 0.7019], ["Zr", 0.6536, 0.503, 0.9307], ["Ta", 0.5995, 0.323, 0.8266], ["O", 0.964, 0.0214, 0.8236], ["Ta", 0.8778, 0.3476, 0.7966], ["O", 0.7999, 0.3764, 0.8321], ["O", 0.4664, 0.0348, 0.7504], ["O", 0.8303, 0.6872, 0.6433], ["O", 0.205, 0.362, 0.7392], ["Ta", 0.861, 0.9989, 0.7873], ["O", 0.3218, 0.6549, 0.9638], ["O", 0.9992, 0.505, 0.6439], ["Ta", 0.1596, 0.0733, 0.812], ["O", 0.9872, 0.9704, 0.9652], ["O", 0.519, 0.6805, 0.6891], ["O", 0.1783, 0.8059, 0.7555], ["O", 0.6523, 0.8422, 0.964], ["O", 0.6603, 0.8249, 0.6435], ["O", 0.6227, 0.0118, 0.9077], ["O", 0.8778, 0.3934, 0.755], ["O", 0.3262, 0.1453, 0.965], ["O", 0.9744, 0.5814, 0.7979], ["O", 0.1746, 0.2909, 0.9082], ["O", 0.2791, 0.4461, 0.8529], ["Ta", 0.1315, 0.6567, 0.9356], ["O", 0.3803, 0.8441, 0.7025], ["O", 0.1675, 0.8774, 0.6443], ["O", 0.4044, 0.1841, 0.8053], ["O", 0.7154, 0.8065, 0.7852], ["O", 0.4487, 0.5688, 0.8036], ["Zr", 0.5154, 0.3133, 0.6777], ["O", 0.9504, 0.2478, 0.6956], ["Ta", 0.2973, 0.9328, 0.7264], ["O", 0.4979, 0.6311, 0.746], ["O", 0.1427, 0.3589, 0.6474], ["O", 0.4889, 0.3952, 0.7605], ["O", 0.6495, 0.3197, 0.6457], ["O", 0.6916, 0.5283, 0.694], ["O", 0.8423, 0.1448, 0.6438], ["Ta", 0.9742, 0.1958, 0.9259], ["O", 0.4487, 0.6566, 0.9145], ["O", 0.0099, 0.5232, 0.9655], ["O", 0.222, 0.5501, 0.6978], ["O", 0.8323, 0.678, 0.9634], ["Ta", 0.6576, 0.1978, 0.8943], ["O", 0.7685, 0.5958, 0.7526], ["O", 0.6529, 0.5063, 0.8105], ["O", 0.6608, 0.3716, 0.9634], ["Ta", 0.1724, 0.0139, 0.6731], ["O", 0.2437, 0.6814, 0.8303], ["Ta", 0.3621, 0.5154, 0.7177], ["O", 0.4933, 0.3585, 0.8571], ["Ta", 0.7932, 0.4672, 0.7283], ["O", 0.4379, 0.4115, 0.911], ["O", 0.5928, 0.1706, 0.8564], ["Ta", 0.3153, 0.0111, 0.9353], ["O", 0.3551, 0.6999, 0.645], ["Ta", 0.4772, 0.214, 0.7635], ["Ta", 0.2608, 0.532, 0.8126]]}, "structure_after_r2scan": {"lattice_angstrom": [[9.228, 5.328, 0.0], [-9.228, 5.328, 0.0], [0.0, 0.0, 45.031]], "sites_fractional": [["Si", 0.0004, 0.5006, 0.6079], ["Si", 0.1683, 0.8389, 0.6082], ["Si", 0.0016, 0.0019, 0.6086], ["Si", 0.1651, 0.3384, 0.6105], ["Si", 0.3377, 0.6707, 0.6086], ["Si", 0.3349, 0.1706, 0.6085], ["Si", 0.5066, 0.5006, 0.6094], ["Si", 0.6669, 0.8309, 0.6067], ["Si", 0.5029, 0.9987, 0.6083], ["Si", 0.6664, 0.3307, 0.6092], ["Si", 0.8349, 0.6692, 0.6071], ["Si", 0.8354, 0.1632, 0.6079], ["C", 0.1686, 0.6698, 0.5955], ["C", 0.3371, 0.0036, 0.595], ["C", 0.1672, 0.1705, 0.5957], ["C", 0.3362, 0.5009, 0.5964], ["C", 0.5022, 0.8341, 0.5934], ["C", 0.5014, 0.3334, 0.5946], ["C", 0.6675, 0.6661, 0.5935], ["C", 0.8348, 0.9978, 0.5941], ["C", 0.6693, 0.1662, 0.5951], ["C", 0.833, 0.4999, 0.5952], ["C", 0.0018, 0.8362, 0.5942], ["C", 0.9996, 0.3334, 0.5944], ["Si", 0.1672, 0.6675, 0.553], ["Si", 0.3343, 0.0007, 0.5529], ["Si", 0.1666, 0.1677, 0.5532], ["Si", 0.3339, 0.4998, 0.5535], ["Si", 0.5003, 0.8333, 0.5522], ["Si", 0.5001, 0.3333, 0.5528], ["Si", 0.6663, 0.6661, 0.5522], ["Si", 0.8337, 0.9993, 0.5524], ["Si", 0.6671, 0.1666, 0.5529], ["Si", 0.8328, 0.4994, 0.5529], ["Si", 0.0002, 0.8341, 0.5525], ["Si", 0.9999, 0.3331, 0.5527], ["C", 0.1667, 0.5, 0.5388], ["C", 0.3333, 0.8333, 0.5388], ["C", 0.1667, 1.0, 0.5388], ["C", 0.3333, 0.3333, 0.5388], ["C", 0.5, 0.6667, 0.5388], ["C", 0.5, 0.1667, 0.5388], ["C", 0.6667, 0.5, 0.5388], ["C", 0.8333, 0.8333, 0.5388], ["C", 0.6667, 1.0, 0.5388], ["C", 0.8333, 0.3333, 0.5388], ["C", 0.0, 0.6667, 0.5388], ["C", 0.0, 0.1667, 0.5388], ["Si", 0.1667, 0.5, 0.4967], ["Si", 0.3333, 0.8333, 0.4967], ["Si", 0.1667, 1.0, 0.4967], ["Si", 0.3333, 0.3333, 0.4967], ["Si", 0.5, 0.6667, 0.4967], ["Si", 0.5, 0.1667, 0.4967], ["Si", 0.6667, 0.5, 0.4967], ["Si", 0.8333, 0.8333, 0.4967], ["Si", 0.6667, 1.0, 0.4967], ["Si", 0.8333, 0.3333, 0.4967], ["Si", 0.0, 0.6667, 0.4967], ["Si", 0.0, 0.1667, 0.4967], ["C", 0.1667, 0.6667, 0.4827], ["C", 0.3333, 0.0, 0.4827], ["C", 0.1667, 0.1667, 0.4827], ["C", 0.3333, 0.5, 0.4827], ["C", 0.5, 0.8333, 0.4827], ["C", 0.5, 0.3333, 0.4827], ["C", 0.6667, 0.6667, 0.4827], ["C", 0.8333, 0.0, 0.4827], ["C", 0.6667, 0.1667, 0.4827], ["C", 0.8333, 0.5, 0.4827], ["C", 0.0, 0.8333, 0.4827], ["C", 0.0, 0.3333, 0.4827], ["Si", 0.1667, 0.6667, 0.4408], ["Si", 0.3333, 0.0, 0.4408], ["Si", 0.1667, 0.1667, 0.4408], ["Si", 0.3333, 0.5, 0.4408], ["Si", 0.5, 0.8333, 0.4408], ["Si", 0.5, 0.3333, 0.4408], ["Si", 0.6667, 0.6667, 0.4408], ["Si", 0.8333, 0.0, 0.4408], ["Si", 0.6667, 0.1667, 0.4408], ["Si", 0.8333, 0.5, 0.4408], ["Si", 0.0, 0.8333, 0.4408], ["Si", 0.0, 0.3333, 0.4408], ["C", 1.0, 0.5, 0.427], ["C", 0.1667, 0.8333, 0.427], ["C", 0.0, 0.0, 0.427], ["C", 0.1667, 0.3333, 0.427], ["C", 0.3333, 0.6667, 0.427], ["C", 0.3333, 0.1667, 0.427], ["C", 0.5, 0.5, 0.427], ["C", 0.6667, 0.8333, 0.427], ["C", 0.5, 1.0, 0.427], ["C", 0.6667, 0.3333, 0.427], ["C", 0.8333, 0.6667, 0.427], ["C", 0.8333, 0.1667, 0.427], ["Si", 1.0, 0.5, 0.3849], ["Si", 0.1667, 0.8333, 0.3849], ["Si", 0.0, 0.0, 0.3849], ["Si", 0.1667, 0.3333, 0.3849], ["Si", 0.3333, 0.6667, 0.3849], ["Si", 0.3333, 0.1667, 0.3849], ["Si", 0.5, 0.5, 0.3849], ["Si", 0.6667, 0.8333, 0.3849], ["Si", 0.5, 1.0, 0.3849], ["Si", 0.6667, 0.3333, 0.3849], ["Si", 0.8333, 0.6667, 0.3849], ["Si", 0.8333, 0.1667, 0.3849], ["C", 0.1667, 0.6667, 0.3709], ["C", 0.3333, 0.0, 0.3709], ["C", 0.1667, 0.1667, 0.3709], ["C", 0.3333, 0.5, 0.3709], ["C", 0.5, 0.8333, 0.3709], ["C", 0.5, 0.3333, 0.3709], ["C", 0.6667, 0.6667, 0.3709], ["C", 0.8333, 0.0, 0.3709], ["C", 0.6667, 0.1667, 0.3709], ["C", 0.8333, 0.5, 0.3709], ["C", 0.0, 0.8333, 0.3709], ["C", 0.0, 0.3333, 0.3709], ["H", 0.1667, 0.6667, 0.3471], ["H", 0.3333, 0.0, 0.3471], ["H", 0.1667, 0.1667, 0.3471], ["H", 0.3333, 0.5, 0.3471], ["H", 0.5, 0.8333, 0.3471], ["H", 0.5, 0.3333, 0.3471], ["H", 0.6667, 0.6667, 0.3471], ["H", 0.8333, 0.0, 0.3471], ["H", 0.6667, 0.1667, 0.3471], ["H", 0.8333, 0.5, 0.3471], ["H", 0.0, 0.8333, 0.3471], ["H", 0.0, 0.3333, 0.3471], ["Si", 0.9984, 0.5009, 0.0014], ["Si", 0.1656, 0.8309, 0.002], ["Si", 0.9962, 0.9931, 0.0006], ["Si", 0.1632, 0.3313, 0.9997], ["Si", 0.3296, 0.6632, 0.0007], ["Si", 0.3303, 0.1627, 0.0007], ["Si", 0.4948, 0.498, 0.9999], ["Si", 0.6636, 0.8329, 0.9999], ["Si", 0.4952, 0.9975, 0.9999], ["Si", 0.6645, 0.3382, 0.9986], ["Si", 0.8325, 0.6668, 0.0002], ["Si", 0.8368, 0.1655, 0.9986], ["C", 0.1661, 0.6654, 0.0151], ["C", 0.3317, 0.9985, 0.015], ["C", 0.1631, 0.1643, 0.0132], ["C", 0.3297, 0.4972, 0.0139], ["C", 0.4967, 0.8317, 0.014], ["C", 0.4962, 0.332, 0.0137], ["C", 0.6638, 0.6649, 0.0132], ["C", 0.8316, 0.9982, 0.0138], ["C", 0.6668, 0.1674, 0.0111], ["C", 0.8315, 0.5001, 0.0141], ["C", 0.9986, 0.8301, 0.0149], ["C", 0.9985, 0.3328, 0.0137], ["Si", 0.1668, 0.6665, 0.0565], ["Si", 0.3332, 0.9997, 0.0564], ["Si", 0.1659, 0.1664, 0.0556], ["Si", 0.3326, 0.4993, 0.0559], ["Si", 0.4992, 0.833, 0.0558], ["Si", 0.4994, 0.3332, 0.0557], ["Si", 0.6661, 0.6661, 0.0556], ["Si", 0.8329, 0.9997, 0.0557], ["Si", 0.667, 0.167, 0.0548], ["Si", 0.8328, 0.5, 0.0558], ["Si", 0.9995, 0.8324, 0.0563], ["Si", 0.9996, 0.3329, 0.0557], ["C", 0.1667, 0.5, 0.0698], ["C", 0.3333, 0.8333, 0.0698], ["C", 0.1667, 1.0, 0.0698], ["C", 0.3333, 0.3333, 0.0698], ["C", 0.5, 0.6667, 0.0698], ["C", 0.5, 0.1667, 0.0698], ["C", 0.6667, 0.5, 0.0698], ["C", 0.8333, 0.8333, 0.0698], ["C", 0.6667, 1.0, 0.0698], ["C", 0.8333, 0.3333, 0.0698], ["C", 0.0, 0.6667, 0.0698], ["C", 0.0, 0.1667, 0.0698], ["Si", 0.1667, 0.5, 0.1118], ["Si", 0.3333, 0.8333, 0.1118], ["Si", 0.1667, 1.0, 0.1118], ["Si", 0.3333, 0.3333, 0.1118], ["Si", 0.5, 0.6667, 0.1118], ["Si", 0.5, 0.1667, 0.1118], ["Si", 0.6667, 0.5, 0.1118], ["Si", 0.8333, 0.8333, 0.1118], ["Si", 0.6667, 1.0, 0.1118], ["Si", 0.8333, 0.3333, 0.1118], ["Si", 0.0, 0.6667, 0.1118], ["Si", 0.0, 0.1667, 0.1118], ["C", 0.1667, 0.6667, 0.1258], ["C", 0.3333, 0.0, 0.1258], ["C", 0.1667, 0.1667, 0.1258], ["C", 0.3333, 0.5, 0.1258], ["C", 0.5, 0.8333, 0.1258], ["C", 0.5, 0.3333, 0.1258], ["C", 0.6667, 0.6667, 0.1258], ["C", 0.8333, 0.0, 0.1258], ["C", 0.6667, 0.1667, 0.1258], ["C", 0.8333, 0.5, 0.1258], ["C", 0.0, 0.8333, 0.1258], ["C", 0.0, 0.3333, 0.1258], ["Si", 0.1667, 0.6667, 0.1678], ["Si", 0.3333, 0.0, 0.1678], ["Si", 0.1667, 0.1667, 0.1678], ["Si", 0.3333, 0.5, 0.1678], ["Si", 0.5, 0.8333, 0.1678], ["Si", 0.5, 0.3333, 0.1678], ["Si", 0.6667, 0.6667, 0.1678], ["Si", 0.8333, 0.0, 0.1678], ["Si", 0.6667, 0.1667, 0.1678], ["Si", 0.8333, 0.5, 0.1678], ["Si", 0.0, 0.8333, 0.1678], ["Si", 0.0, 0.3333, 0.1678], ["C", 1.0, 0.5, 0.1816], ["C", 0.1667, 0.8333, 0.1816], ["C", 0.0, 0.0, 0.1816], ["C", 0.1667, 0.3333, 0.1816], ["C", 0.3333, 0.6667, 0.1816], ["C", 0.3333, 0.1667, 0.1816], ["C", 0.5, 0.5, 0.1816], ["C", 0.6667, 0.8333, 0.1816], ["C", 0.5, 1.0, 0.1816], ["C", 0.6667, 0.3333, 0.1816], ["C", 0.8333, 0.6667, 0.1816], ["C", 0.8333, 0.1667, 0.1816], ["Si", 1.0, 0.5, 0.2237], ["Si", 0.1667, 0.8333, 0.2237], ["Si", 0.0, 0.0, 0.2237], ["Si", 0.1667, 0.3333, 0.2237], ["Si", 0.3333, 0.6667, 0.2237], ["Si", 0.3333, 0.1667, 0.2237], ["Si", 0.5, 0.5, 0.2237], ["Si", 0.6667, 0.8333, 0.2237], ["Si", 0.5, 1.0, 0.2237], ["Si", 0.6667, 0.3333, 0.2237], ["Si", 0.8333, 0.6667, 0.2237], ["Si", 0.8333, 0.1667, 0.2237], ["C", 0.1667, 0.6667, 0.2377], ["C", 0.3333, 0.0, 0.2377], ["C", 0.1667, 0.1667, 0.2377], ["C", 0.3333, 0.5, 0.2377], ["C", 0.5, 0.8333, 0.2377], ["C", 0.5, 0.3333, 0.2377], ["C", 0.6667, 0.6667, 0.2377], ["C", 0.8333, 0.0, 0.2377], ["C", 0.6667, 0.1667, 0.2377], ["C", 0.8333, 0.5, 0.2377], ["C", 0.0, 0.8333, 0.2377], ["C", 0.0, 0.3333, 0.2377], ["H", 0.1667, 0.6667, 0.2614], ["H", 0.3333, 0.0, 0.2614], ["H", 0.1667, 0.1667, 0.2614], ["H", 0.3333, 0.5, 0.2614], ["H", 0.5, 0.8333, 0.2614], ["H", 0.5, 0.3333, 0.2614], ["H", 0.6667, 0.6667, 0.2614], ["H", 0.8333, 0.0, 0.2614], ["H", 0.6667, 0.1667, 0.2614], ["H", 0.8333, 0.5, 0.2614], ["H", 0.0, 0.8333, 0.2614], ["H", 0.0, 0.3333, 0.2614], ["O", 0.3119, 0.8249, 0.9203], ["Ta", 0.5008, 0.8357, 0.6712], ["O", 0.7653, 0.7068, 0.9126], ["O", 0.1463, 0.9669, 0.917], ["O", 0.3309, 0.1769, 0.6455], ["O", 0.466, 0.1338, 0.9108], ["O", 0.9176, 0.0045, 0.9143], ["Ta", 0.6975, 0.67, 0.6724], ["O", 0.5071, 0.9815, 0.6445], ["O", 0.8752, 0.2427, 0.9032], ["O", 0.5375, 0.5036, 0.6454], ["O", 0.6567, 0.2532, 0.7866], ["O", 0.9414, 0.4867, 0.6994], ["O", 0.4732, 0.9822, 0.9635], ["Ta", 0.0561, 0.4205, 0.6766], ["O", 0.2034, 0.215, 0.7881], ["O", 0.8125, 0.1203, 0.7984], ["Zr", 0.5157, 0.8402, 0.9343], ["Ta", 0.1668, 0.7082, 0.7947], ["O", 0.6848, 0.9834, 0.6896], ["O", 0.1645, 0.3337, 0.9625], ["O", 0.1664, 0.5111, 0.9175], ["Ta", 0.9403, 0.8356, 0.931], ["O", 0.0088, 0.0117, 0.6463], ["O", 0.615, 0.2812, 0.7214], ["Ta", 0.1235, 0.1445, 0.7452], ["O", 0.7128, 0.3871, 0.9045], ["O", 0.0389, 0.9659, 0.7737], ["O", 0.3981, 0.3757, 0.6971], ["O", 0.4811, 0.498, 0.9629], ["O", 0.8652, 0.1667, 0.9625], ["O", 0.219, 0.1262, 0.8535], ["O", 0.0892, 0.0896, 0.7012], ["O", 0.1858, 0.8867, 0.8111], ["O", 0.2527, 0.5994, 0.7764], ["Ta", 0.6149, 0.5777, 0.7769], ["O", 0.2823, 0.0912, 0.7453], ["O", 0.1699, 0.8265, 0.9653], ["O", 0.0674, 0.3597, 0.8069], ["O", 0.0023, 0.6898, 0.9178], ["Ta", 0.3227, 0.4733, 0.9322], ["O", 0.3658, 0.0846, 0.6918], ["O", 0.927, 0.0882, 0.75], ["O", 0.8294, 0.8482, 0.6899], ["Ta", 0.3208, 0.3031, 0.8735], ["Ta", 0.8751, 0.0486, 0.6775], ["O", 0.1255, 0.8619, 0.7015], ["Zr", 0.6587, 0.4997, 0.931], ["Ta", 0.6055, 0.3078, 0.8268], ["O", 0.9716, 0.9997, 0.8242], ["Ta", 0.8821, 0.3283, 0.796], ["O", 0.808, 0.3607, 0.8313], ["O", 0.4748, 0.0222, 0.7484], ["O", 0.832, 0.6827, 0.6431], ["O", 0.2151, 0.3479, 0.7399], ["Ta", 0.8688, 0.9809, 0.7884], ["O", 0.3217, 0.6532, 0.9636], ["O", 0.003, 0.4982, 0.6439], ["Ta", 0.1685, 0.0561, 0.8126], ["O", 0.99, 0.9713, 0.9648], ["O", 0.5214, 0.6721, 0.689], ["O", 0.1888, 0.7846, 0.7545], ["O", 0.6535, 0.8372, 0.964], ["O", 0.6631, 0.8217, 0.6436], ["O", 0.6255, 0.0057, 0.9086], ["O", 0.8789, 0.3726, 0.7543], ["O", 0.3267, 0.143, 0.9646], ["O", 0.9841, 0.5631, 0.7966], ["O", 0.1798, 0.2828, 0.9084], ["O", 0.2812, 0.422, 0.8521], ["Ta", 0.1348, 0.6509, 0.9357], ["O", 0.3787, 0.8296, 0.7015], ["O", 0.168, 0.8696, 0.644], ["O", 0.4133, 0.1681, 0.8056], ["O", 0.7239, 0.7882, 0.7857], ["O", 0.4534, 0.5444, 0.8025], ["Zr", 0.5179, 0.3007, 0.6776], ["O", 0.9596, 0.237, 0.6954], ["Ta", 0.2986, 0.9181, 0.7259], ["O", 0.51, 0.617, 0.7457], ["O", 0.1481, 0.3525, 0.6467], ["O", 0.4992, 0.3782, 0.7601], ["O", 0.6506, 0.3137, 0.6453], ["O", 0.6964, 0.5183, 0.6939], ["O", 0.8446, 0.1428, 0.6439], ["Ta", 0.9793, 0.1891, 0.9273], ["O", 0.4512, 0.6498, 0.9145], ["O", 0.0101, 0.5188, 0.9654], ["O", 0.2251, 0.5356, 0.6981], ["O", 0.8338, 0.6756, 0.9634], ["Ta", 0.664, 0.1924, 0.8954], ["O", 0.7766, 0.5822, 0.7522], ["O", 0.6634, 0.491, 0.8101], ["O", 0.6618, 0.3675, 0.9634], ["Ta", 0.175, 0.0049, 0.6728], ["O", 0.2524, 0.6605, 0.8294], ["Ta", 0.3672, 0.504, 0.718], ["O", 0.4991, 0.345, 0.8569], ["Ta", 0.7985, 0.4512, 0.7277], ["O", 0.4435, 0.4057, 0.9107], ["O", 0.6038, 0.162, 0.8571], ["Ta", 0.3182, 0.0069, 0.9356], ["O", 0.3557, 0.6912, 0.6446], ["Ta", 0.4839, 0.1956, 0.7634], ["Ta", 0.2673, 0.5088, 0.8118]]}, "definitions": "The barrier for holes is the channel's valence edge less the insulator's, and that for electrons is the insulator's conduction edge less the channel's. By our own rule, the glass's valence edge passes over one filled level for every 20 anions, which in oxides usually puts it 0.2 to 0.7 eV under the highest, and with nitrogen can put it further. Its conduction edge passes over up to as many empty levels that are spread over fewer than ten atoms.", "notes_on_the_results": {"known_limit": "Against 12 measured cases on GaN and SiC, ten of this method's conduction edges were within about 0.8 eV, as often high as low. MgO's was about 3 eV too low, and that of an oxide of Al and Ti 1.5 eV too high. So a change in the barrier for electrons between insulators was no better than predicting none. "}, "run_times": ["r²SCAN and HSE06 on the channel's crystal (8 atoms): 8 s on 16 vCPUs (Intel Xeon).", "melt, quench and vibrations of the glass with PET-MAD, 6 runs (100 atoms): 765 to 1,054 s each on 4 vCPUs (Intel Xeon).", "r²SCAN relaxation of the glass in the DFT code, 6 runs (100 atoms): 142 to 385 s each on 16 vCPUs (AMD EPYC, Intel Xeon).", "levels of the glass in the DFT code, once with HSE06 and twice with dielectric-dependent PBE0, 6 runs (100 atoms): 244 to 753 s each on 16 vCPUs (AMD EPYC, Intel Xeon).", "melt and quench of the insulator on the channel with PET-MAD, 10 runs (273 atoms): 821 to 1,779 s each on 16 vCPUs (AMD EPYC, Intel Xeon).", "r²SCAN relaxation of the stack in the DFT code, 10 runs (369 atoms): 221 to 533 s each on 16 vCPUs (AMD EPYC, Intel Xeon)."]}